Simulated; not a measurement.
{"reaction": "BEt3 → BEt2 + Et", "what": "Loss of Et from triethylborane as a radical, in the gas", "ligands": {"Et": "ethyl"}, "about": "Each species is calculated as one uncharged molecule in vacuum, in its lowest form found, whatever its form in a real solid, liquid or vapour. Molecules are chosen to fill series, and some have never been made.", "series": ["Loss of Et from MEt3 as a radical, in the gas", "Loss of X from BX3 as a radical, in the gas", "Loss of Et from BEtZ2 as a radical, in the gas", "Loss of Et from BEtₙH₃₋ₙ as a radical, in the gas", "Loss of Et from BEtₙ as a radical, in the gas"], "method": {"program": "The DFT code, in Gaussian basis sets, with all electrons and scalar relativity (X2C).", "structures": "Shapes, conformers and spins were searched with the learned potential OrbMol-v2. The lowest few of each spin were then relaxed in PBE0-D3(BJ), which also gave the harmonic vibrations. That used x2c-TZVPPall on C and H, and the energies' basis on other atoms.", "energies": "Single points on those structures, each with a search for lower electronic states, in x2c-TZVPPall (quadruple zeta from K on) with added diffuse functions, and with no counterpoise correction. Open shells are unrestricted, and so is a singlet where that lowers it. Each species has the spin that is lowest in ωB97M-V, which is the main method. ωB97M(2) is a double hybrid.", "CCSD(T)": "On restricted Hartree–Fock orbitals, in x2c-TZVPPall, plus MP2's change on going to x2c-QZVPPall with added diffuse functions. Hf to Hg instead have cc-pwCVTZ-PP and cc-pwCVQZ-PP, with core potentials. The valence is correlated, with any shells just under it, and the rest is frozen. It isn't extrapolated to a complete basis.", "thermal_terms": "An ideal gas at 1 bar, of rigid rotors with PBE0-D3(BJ)'s unscaled harmonic vibrations. The entropy of modes under about 100 cm⁻¹ is damped by Grimme's formula. Only one conformer counts, so entropies and free energies of floppy molecules are rough. All the methods share these terms, and the spin–orbit shift.", "charges_and_bond_orders": "Intrinsic charges and spin populations come from the DFT code's own form of intrinsic atomic orbitals, and bond orders are Wiberg–Mayer indices in similar orbitals.", "spin_orbit_coupling": "Only degenerate radicals' first-order lowering is counted, from their PBE0 orbitals, or for a free atom from the DFT code's built-in PBE atom."}, "check_against_measurements": "This reaction counts as unchecked, as the check had too few cases like it. On 36 measured main-group bond enthalpies (nearly all to H, halogens or alkyls, and none of them to Ga or In), ωB97M-V is off by a mean of 10 kJ/mol (3.1%), and passes the marks that were set beforehand.", "check_of_the_search": "Of 139 random reactions that were searched again, with 2.5 times the effort and other random starts, 0 of 263 species and 2 of 32 saddles came out over 4 kJ/mol lower. The largest fall in a barrier was 41 kJ/mol (13%). The reaction enthalpies moved by a mean of 0.1 kJ/mol (0.04%). That leaves out 1 whose repeat hadn't ended.", "products_less_reactants": {"enthalpy_at_298_K_kJ_per_mol": {"ωB97M-V": 423.4, "PBE0-D3(BJ)": 401.4, "r²SCAN-D4": 381.8, "ωB97M(2)": 422.0, "CCSD(T)": 415.5}, "agreement": "The 5 values agree on its sign. They span 42 kJ/mol, or 10% of ωB97M-V's.", "its_parts_kJ_per_mol": {"ωB97M-V electronic energy": 441.1, "spin–orbit shift": 0.0, "PBE0-D3(BJ) zero-point energy": -22.6, "heating to 298 K": 4.9}, "PBE0-D3(BJ)_entropy_at_298_K_J_per_mol_K": 208, "ωB97M-V_Gibbs_energy_at_1_bar_kJ_per_mol": {"298 K": 361, "500 K": 318, "700 K": 275}, "D3(BJ)_dispersion's_part_of_PBE0's_value_kJ_per_mol": 12.5}, "the_broken_bond_in_PBE0-D3(BJ)": {"ligand": "Et", "distances_Å": {"B–C": 1.572}, "bond_order": 1.02, "relaxed_force_constant_N_per_m": 358, "ligand's_intrinsic_charge_e": -0.12, "ligand's_Bader_charge_e": -0.66, "electronic_energy_to_part_the_unrelaxed_fragments_kJ_per_mol": 469, "their_relaxation_afterwards_kJ_per_mol": {"the rest": -7, "the ligand": -43}}, "ceilings_on_the_rate": {"method": "A rough ceiling, as no path was searched: the equilibrium constant, times the rate at which the two products would rejoin if every collision of hard spheres 5 Å across did so, and at most kT/h. A barrier to rejoining, a change of spin or the need to line up makes the real rate lower, perhaps by powers of ten. It's the forward rate alone, in the high-pressure limit, so a small molecule at a reactor's pressure can be far slower, and a surface far faster. The rates aren't checked against measurements, and an error of 10 kJ/mol changes one 8-fold at 300 °C. The methods share their entropies, whose error can be tenfold too, and isn't in the spread.", "200 °C": {"log10_of_the_rate_per_s": {"ωB97M-V": -25.8, "PBE0-D3(BJ)": -23.4, "r²SCAN-D4": -21.2, "ωB97M(2)": -25.7, "CCSD(T)": -24.9}, "spread_across_methods_in_powers_of_ten": 4.6, "in_ωB97M-V": {"set_by": "the products' parting", "ΔH_kJ_per_mol": 424, "log10_of_the_prefactor_of_exp(−ΔH/RT)_per_s": 21.0}}, "300 °C": {"log10_of_the_rate_per_s": {"ωB97M-V": -17.7, "PBE0-D3(BJ)": -15.7, "r²SCAN-D4": -13.9, "ωB97M(2)": -17.5, "CCSD(T)": -16.9}, "spread_across_methods_in_powers_of_ten": 3.8, "in_ωB97M-V": {"set_by": "the products' parting", "ΔH_kJ_per_mol": 424, "log10_of_the_prefactor_of_exp(−ΔH/RT)_per_s": 20.9}}, "400 °C": {"log10_of_the_rate_per_s": {"ωB97M-V": -11.9, "PBE0-D3(BJ)": -10.2, "r²SCAN-D4": -8.7, "ωB97M(2)": -11.8, "CCSD(T)": -11.3}, "spread_across_methods_in_powers_of_ten": 3.2, "in_ωB97M-V": {"set_by": "the products' parting", "ΔH_kJ_per_mol": 423, "log10_of_the_prefactor_of_exp(−ΔH/RT)_per_s": 20.9}}}, "species": [{"species": "BEt3", "name": "triethylborane", "formula": "C6H15B", "spin": "singlet", "starts_relaxed": {"by the learned potential": 40, "by DFT, until clearly higher": 3}, "in_PBE0-D3(BJ)": {"bonds_to_the_centre": [{"ligand": "Et", "count": 3, "distances_Å": {"B–C": 1.572}, "bond_order": 1.02, "relaxed_force_constant_N_per_m": 358, "ligand's_intrinsic_charge_e": -0.12}], "angles_degrees": {"C–B–C": [120]}, "centre's_charge_e": {"intrinsic": 0.37, "Bader": 1.99}, "dipole_moment_D": 0.01, "highest_filled_level_eV": -7.89, "orbital_gap_eV": 7.68, "zero_point_energy_kJ_per_mol": 523.2, "entropy_at_298_K_J_per_mol_K": 398, "strongest_harmonic_infrared_bands_[cm⁻¹,km/mol]": [[1139, 62], [1346, 121], [3001, 75], [3042, 108], [3110, 198]], "atoms_Å": "B 0.000 0.000 0.000; C -2.039 0.482 1.646; C -0.763 -0.289 1.343; H -2.473 0.195 2.606; H -1.859 1.559 1.680; H -2.801 0.311 0.881; H -0.036 -0.152 2.157; H -0.956 -1.371 1.375; C 0.202 1.335 -2.297; C -0.553 1.077 -1.002; H -0.277 2.106 -2.904; H 0.266 0.432 -2.910; H 1.227 1.662 -2.106; H -1.597 0.807 -1.218; H -0.661 2.013 -0.434; C 1.824 -1.834 0.641; C 1.320 -0.783 -0.338; H 1.092 -2.632 0.783; H 2.750 -2.300 0.299; H 2.021 -1.403 1.625; H 1.189 -1.225 -1.336; H 2.098 -0.024 -0.512"}}, {"species": "BEt2", "name": "diethylboron", "formula": "C4H10B", "spin": "doublet", "⟨S²⟩_in_ωB97M-V": 0.751, "starts_relaxed": {"by the learned potential": 32, "by DFT, until clearly higher": 3}, "in_PBE0-D3(BJ)": {"bonds_to_the_centre": [{"ligand": "Et", "count": 2, "distances_Å": {"B–C": 1.545}, "bond_order": 1.08, "relaxed_force_constant_N_per_m": 373, "ligand's_intrinsic_charge_e": -0.12}], "angles_degrees": {"C–B–C": [129]}, "centre's_charge_e": {"intrinsic": 0.23, "Bader": 1.37}, "centre's_intrinsic_spin_population": 0.9, "dipole_moment_D": 1.13, "highest_filled_level_eV": -4.95, "orbital_gap_eV": 3.96, "zero_point_energy_kJ_per_mol": 344.8, "entropy_at_298_K_J_per_mol_K": 351, "strongest_harmonic_infrared_bands_[cm⁻¹,km/mol]": [[1354, 49], [2965, 39], [3048, 80], [3117, 51], [3126, 48]], "atoms_Å": "B 0.000 0.000 0.000; C -0.831 2.090 1.381; C 0.210 1.459 0.463; H -0.990 1.475 2.268; H -1.793 2.181 0.875; H -0.532 3.088 1.708; H 1.183 1.405 0.983; H 0.409 2.103 -0.407; C 0.605 -2.275 -1.193; C 0.653 -0.751 -1.182; H -0.421 -2.632 -1.093; H 1.020 -2.687 -2.115; H 1.173 -2.690 -0.359; H 1.681 -0.389 -1.333; H 0.099 -0.354 -2.051"}}, {"species": "Et", "name": "ethyl radical", "formula": "C2H5", "smiles": "[CH2]C", "spin": "doublet", "⟨S²⟩_in_ωB97M-V": 0.753}], "run_times": ["search over shapes, conformers and spins, with the learned potential OrbMol-v2, 3 runs (7 to 22 atoms): 14 to 121 s each on 4 vCPUs (AMD EPYC, Intel Xeon).", "PBE0-D3(BJ) relaxations and vibrations, in the DFT code (22 atoms): 53 s on 8 vCPUs (AMD EPYC).", "single points in four functionals, with PBE0's charges and bond orders, in the DFT code (22 atoms): 60 s on 8 vCPUs (AMD EPYC).", "PBE0-D3(BJ) relaxations and vibrations, in the DFT code, 2 runs (7 to 15 atoms): 20 to 68 s each on 4 vCPUs (AMD EPYC).", "single points in four functionals, with PBE0's charges and bond orders, in the DFT code, 2 runs (7 to 15 atoms): 19 to 77 s each on 4 vCPUs (AMD EPYC).", "CCSD(T) in a triple-zeta basis, and MP2 in a quadruple-zeta one, in the DFT code, 2 runs (15 to 22 atoms): 106 to 252 s each on 16 vCPUs (AMD EPYC).", "CCSD(T) in a triple-zeta basis, and MP2 in a quadruple-zeta one, in the DFT code (7 atoms): 9 s on 4 vCPUs (AMD EPYC).", "PBE0-D3(BJ) single points of the two unrelaxed fragments, in the DFT code (15 atoms): 5 s on 4 vCPUs (AMD EPYC)."]}